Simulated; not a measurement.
{"formula": "Ca2NiAl4Sn2", "space_group": "I4/mmm", "property": "Bader charges", "method": {"name": "r²SCAN, with Bader's analysis of the density", "program": "our DFT code", "known_error": "In our tests on over 100 crystals, our DFT code's and VASP's mean charges of an element differed by 0.01 e in the median, and by about 0.3 e at most, in perchlorates, where our DFT code's match a calculation with all the electrons."}, "notes": ["A Bader charge is not an oxidation state: in a salt it's usually smaller, and in an alloy it also counts how the atoms share the space.", "Our own script averages the atoms' charges, and gives any maximum of the density on a bond between two like atoms of a non-metal or metalloid to those atoms.", "Electrons between the atoms, as in an electride, count as an atom's unless the density has a maximum there.", "The values leave out spin–orbit coupling."], "structure": {"cell": {"a": 4.305, "c": 20.489}, "sites": [["Ca", "4e", 0, 0, 0.1823], ["Ni", "2a", 0, 0, 0], ["Al", "8g", 0, 0.5, 0.063], ["Sn", "4e", 0, 0, 0.3444]], "relaxed_in": "r²SCAN", "starting_structure": "a calculated one, made by putting other elements into a structure from the Materials Project or the Crystallography Open Database and relaxing it with the learned potential PET-OMat"}, "values": {"mean_charges_e": {"Ca": 1.31, "Ni": -3.19, "Al": 1.15, "Sn": -2.01}, "mean_basin_volumes_Å3": {"Ca": 14.7, "Ni": 28.9, "Al": 12.1, "Sn": 41.5}}, "ground_state": {"method": "r²SCAN", "program": "our DFT code", "energy_above_hull_meV_per_atom": 21, "magnetic_order": "none"}, "run_times": {"this_property": ["Our DFT code, r²SCAN single point with Bader charges (9 atoms, 512 k-points): 22 s on 4 vCPUs (AMD EPYC)."]}}